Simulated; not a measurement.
{"formula": "Rb3HgNp2O9", "space_group": "P-3m1", "property": "effective masses", "method": {"name": "r²SCAN without spin–orbit coupling or phonons, as the bare bands' conductivity masses, averaged over each edge's carriers at 300 K", "program": "The DFT code and BoltzTraP2 26.3.1"}, "notes": ["A carrier's mass is the harmonic mean over directions.", "The distance to the next band is the least at one k-point, among the states within 0.1 eV of the edge.", "A density-of-states mass is that of one band with both spins which would hold as many carriers.", "The moments are held in their order, which a real crystal may have lost at 300 K. Another order, even of nearly the same energy, can halve or double a heavy mass.", "Values are capped at 50 mₑ. A heavier mass is only rough, and the interpolation's noise can make it far too light.", "In reality an actinide's 5f bands are much changed by spin–orbit coupling and by correlation, which are left out, so the figures for any edge that is made of them are only a rough guide.", "The remaining notes are on the crystal's structure and ground state.", "A partly filled 5f shell has several states in r²SCAN, and a calculation can end in one that is up to 0.1 eV per atom above the lowest, with another gap and another ranking of the magnetic orders.", "The ground state's moments on neptunium are the spins alone, without the orbital moments that spin–orbit coupling brings. The real moments on neptunium, and their order, may be quite different, or they may vanish.", "r²SCAN puts the filled 5f levels of neptunium too high and the empty ones too low, so the real gap may be much wider than r²SCAN's, as it was by 1.5 to 2 eV in our tests of three dioxides.", "The ground state's two gaps alone don't show whether spin–orbit coupling has inverted the bands.", "With spin–orbit coupling a gap in r²SCAN is usually too narrow, unless the bands are inverted, so it needn't be nearer the real one than the gap without.", "r²SCAN can choose the wrong magnetic order, or give one to a crystal that really has none."], "caution": "Some of these results are doubtful; see the notes after them.", "structure": {"cell": {"a": 6.096, "c": 7.52}, "sites": [["Rb", "1a", 0, 0, 0], ["Rb", "2d", "1/3", "2/3", 0.3465], ["Hg", "1b", 0, 0, 0.5], ["Np", "2d", "1/3", "2/3", 0.8373], ["O", "3e", 0.5, 0, 0], ["O", "6i", 0.1803, 0.8197, 0.6884]], "relaxed_in": "r²SCAN", "starting_structure": "a calculated one from the Alexandria database"}, "values": {"electron_mass_mₑ": "over 50", "electron_masses_by_direction_mₑ": {"in the ab plane": "over 50", "along c": "over 50"}, "electron_density_of_states_mass_mₑ": 26, "effective_density_of_conduction_states_at_300_K_per_cm3": 3.3e+21, "conduction_bottom_at": "A", "distance_to_the_next_conduction_band_of_its_spin_eV": 0.73, "distance_to_the_conduction_bottom_of_the_other_spin_eV": 0.05, "hole_mass_mₑ": "over 50", "hole_masses_by_direction_mₑ": {"in the ab plane": "over 50", "along c": "over 50"}, "hole_density_of_states_mass_mₑ": 24, "effective_density_of_valence_states_at_300_K_per_cm3": 3e+21, "valence_top_at": "K", "distance_to_the_next_valence_band_of_its_spin_eV": 0.22, "distance_to_the_valence_top_of_the_other_spin_eV": 0.17}, "ground_state": {"method": "r²SCAN", "program": "dft", "energy_above_hull_meV_per_atom": 67, "magnetic_order": "ferromagnetic", "kind_of_order_is_decided_in_this_method": false}, "notes_on_the_results": {"notes": ["Electrons, whose edge lies at A: 3200 mₑ in the ab plane and 230 along c, with a harmonic mean of 600. Their density-of-states mass, that of one band with both spins which would hold as many carriers as all their valleys do, is 25.7 mₑ. At the edge's own wavevector, the next band of its spin lies 0.80 eV higher. Among the states within 0.1 eV of the edge, that vertical distance falls to about 0.73 eV. The other spin's edge lies about 0.05 eV higher.", "Holes, whose edge lies at K: 2200 mₑ in the ab plane and 230 along c, with a harmonic mean of 580. Their density-of-states mass, that of one band with both spins which would hold as many carriers as all their valleys do, is 24.3 mₑ. At the edge's own wavevector, the next band of its spin lies 0.49 eV lower. Among the states within 0.1 eV of the edge, that vertical distance falls to about 0.22 eV. The other spin's edge lies about 0.17 eV lower.", "HSE06 puts the valence top at A, so the holes' masses may differ from these.", "The gap of these bands, 0.64 eV, is well under HSE06's, 2.47, so their edges may be other states than the real ones, or have other shapes.", "The remaining notes are on the crystal's structure and ground state.", "The magnetic order is undecided, since the orders that were compared may have ended in different structures or states.", "In its magnetic order, a distortion shifts atoms by up to 0.05 Å, which is averaged out in the structure that is given."], "on_the_method": {"known_error": "We have no test on magnets or on bands as narrow as its electrons' and holes', whose masses depend strongly on the functional, and whose real carriers often hop as small polarons."}}, "run_times": {"this_property": ["r²SCAN single point with band energies, 5 runs (15 atoms, 144 k-points, spin-polarised): from 40 s (bands at 38 k-points) to 91 s (bands at 320 k-points) on 16 vCPUs, summing to 5.6 min.", "BoltzTraP2, band interpolation and Boltzmann transport (15 atoms, 7 bands, 204 irreducible k-points): 5 s on 4 vCPUs (Intel Xeon).", "Together these used 90 vCPU-minutes."]}}